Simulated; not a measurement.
{"formula": "Nb7As4", "space_group": "C2/m", "property": "electron–phonon coupling and superconductivity", "method": {"name": "Harmonic phonons and their coupling to the electrons by linear response in PBEsol, without spin–orbit coupling, and then the isotropic Eliashberg equations, with an assumed μ* of 0.13, the conventional value (arXiv:cond-mat/9604124), which we take at the phonons' root mean square energy", "program": "dft", "known_error": "In our tests on 33 superconductors, which were without spin–orbit coupling, it missed the measured transition temperatures by a factor of about two on average, and 19 values of λ that are inferred from experiment by a factor of 1.4."}, "notes": ["The mesh of phonons stands for a supercell 12 Å wide. The electrons' smearing of 0.4 eV, with which the phonons were calculated, can hide a weak charge-density wave. For the sums over the Fermi surface, the phonons and their coupling were interpolated onto a much denser mesh.", "Our own script gets the gap at 0 K, which is Δ and not 2Δ, from the isotropic transition by Mitrović's fit, the coherence length from that gap, and the penetration depth from λ and the plasma energy, as means over directions for a crystal without defects.", "It's in PBEsol since the DFT code's linear response in r²SCAN, as we've set it up, could have outlasted the time that we give a run."], "values": {"electron_phonon_coupling_lambda": 0.58, "lambda_by_the_element_that_moves": {"Nb": 0.41, "As": 0.17}, "three_lowest_branches_share_of_lambda_percent": 11, "most_strongly_coupled_share_of_the_zone_that_gives_half_of_lambda_percent": 47, "superconducting_temperature_K": 2.6, "superconducting_temperature_at_other_mu_star_K": {"0.10": 3.9, "0.16": 1.6}, "superconducting_temperature_anisotropic_K": 2.7, "superconducting_temperature_by_mcmillans_formula_K": 2.8, "superconducting_temperature_by_allen_and_dynes_formula_K": 2.9, "superconducting_gap_meV": 0.4, "gap_spread_percent": 35, "london_penetration_depth_nm": 99, "coherence_length_nm": 88, "sommerfeld_coefficient_with_phonon_enhancement_mJ_per_K2_per_mol_of_formula_units": 24, "states_of_both_spins_at_fermi_level_per_eV_per_atom": 0.58, "plasma_energy_eV": 2.5, "root_mean_square_fermi_speed_1e6_m_per_s": 0.26, "coupling_weighted_logarithmic_mean_phonon_energy_meV": 17, "coupling_weighted_root_mean_square_phonon_energy_meV": 20, "lambda_times_mean_square_phonon_energy_meV2": 230, "phonon_energy_below_which_half_of_lambda_lies_meV": 16, "highest_phonon_energy_meV": 40}, "structure": {"cell": {"a": 15.432, "b": 3.534, "c": 14.225, "beta": 104.82}, "sites": [["Nb", "2a", 0, 0, 0], ["Nb", "2d", 0, 0.5, 0.5], ["Nb", "4i", 0.0001, 0, 0.6616], ["Nb", "4i", 0.1789, 0, 0.5453], ["Nb", "4i", 0.1952, 0, 0.309], ["Nb", "4i", 0.2111, 0, 0.799], ["Nb", "4i", 0.334, 0, 0.0292], ["Nb", "4i", 0.4302, 0, 0.8267], ["As", "4i", 0.0637, 0, 0.848], ["As", "4i", 0.1736, 0, 0.1096], ["As", "4i", 0.3712, 0, 0.334], ["As", "4i", 0.3708, 0, 0.5984]], "relaxed_in": "r²SCAN", "starting_structure": "a calculated one from the Materials Project"}, "ground_state": {"method": "r²SCAN", "program": "dft", "energy_above_hull_meV_per_atom": 8, "magnetic_order": "none"}, "notes_on_the_results": {"notes": ["The values aren't for the structure given, but for the one to which it relaxes again in PBEsol, where its volume is 2.3% smaller.", "The anisotropic transition temperature is from equations that let the gap vary over the Fermi surface, and follow the density of states away from the Fermi level. At a quarter of that temperature, the middle 90% of the states at the Fermi level have gaps of 0.33 to 0.47 meV, a spread of 35% of their mean.", "With an eighth of the points on the mesh for the Fermi surface, λ comes out within 1%, and the transition within 0.1 K. The density of states on the mesh for the Fermi surface is 4% below the converged one, so λ is probably about as much too low. The figure that is given for the states at the Fermi level is the converged one, and not the mesh's. The phonons' own mesh wasn't refined. The phonons were calculated directly at none of the wavevectors that would double the primitive cell, so an instability there could be missed."]}, "run_times": {"this_property": ["PBEsol single point (22 atoms, 40 k-points): 24 s on 4 vCPUs (Intel Xeon).", "PBEsol single point (22 atoms, 300 k-points): 14 s on 16 vCPUs (AMD EPYC).", "PBEsol relaxation (22 atoms, 144 k-points, 6 steps): 21 s on 16 vCPUs (AMD EPYC).", "PBEsol DFPT electron–phonon coupling with its ground state, Boltzmann resistivity and Eliashberg equations (22 atoms, 135 k-points, 5-point q-mesh, 2,560-point fine k- and q-mesh): 4.4 h on 60 vCPUs (Intel Xeon).", "Together these used 263 vCPU-hours."]}}